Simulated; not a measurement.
{"formula": "YMg2AgAu4", "space_group": "R-3m", "property": "Bader charges", "method": {"name": "r²SCAN, with Bader's analysis of the density", "program": "our DFT code", "known_error": "In our tests on over 100 crystals, our DFT code's and VASP's mean charges of an element differed by 0.01 e in the median, and by about 0.3 e at most, in perchlorates, where our DFT code's match a calculation with all the electrons."}, "notes": ["Sites are numbered by element in the order of the structure's list, and are given only where an element's atoms differ by 0.05 e or more.", "A Bader charge is not an oxidation state: in a salt it's usually smaller, and in an alloy it also counts how the atoms share the space.", "Our own script averages the atoms' charges, and gives any maximum of the density on a bond between two like atoms of a non-metal or metalloid to those atoms.", "Electrons between the atoms, as in an electride, count as an atom's unless the density has a maximum there.", "The values leave out spin–orbit coupling."], "structure": {"cell": {"a": 4.622, "c": 25.234}, "sites": [["Y", "3a", 0, 0, 0], ["Mg", "6c", 0, 0, 0.2382], ["Ag", "3b", 0, 0, 0.5], ["Au", "6c", 0, 0, 0.1212], ["Au", "6c", 0, 0, 0.3896]], "relaxed_in": "r²SCAN", "starting_structure": "a calculated one from the Alexandria database"}, "values": {"mean_charges_e": {"Y": 1.84, "Mg": 1.6, "Ag": 0.02, "Au": -1.27}, "charges_of_unlike_sites_e": {"Au1": -1.14, "Au2": -1.4}, "mean_basin_volumes_Å3": {"Y": 15.1, "Mg": 6.1, "Ag": 17.3, "Au": 27.7}}, "ground_state": {"method": "r²SCAN", "program": "our DFT code", "energy_above_hull_meV_per_atom": 93, "magnetic_order": "none"}, "run_times": {"this_property": ["Our DFT code, r²SCAN single point with Bader charges (8 atoms, 578 k-points): 28 s on 4 vCPUs (Intel Xeon)."]}}